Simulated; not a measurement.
{"formula": "NiGaCrO4", "space_group": "Imma", "property": "dielectric response", "method": {"name": "r²SCAN+U (U = 2.4 eV on Ni and 1 eV on Cr) finite displacements for the vibrations and the Born charges, by forces and Berry phases, and HSE06 perturbation theory for the electronic permittivity, at 0 K, in its magnetic order and averaged over that order's domains", "program": "dft", "known_error": "In our tests of this method on magnetic insulators in which HSE06 gave a value, most of them with a U, the electronic permittivity was typically 5% from the measured one (12 crystals, whose mean errors reached 10%), and the static one typically 7% (15, many measured at room temperature, whose mean errors reached 21%)."}, "notes": ["Perturbation theory here doesn't take r²SCAN with spin, so the electronic permittivity is HSE06's, on the same structure.", "The indices and the reflectance, at normal incidence, hold well below the gap and above the vibrations, and the polarisability is by Clausius and Mossotti's relation. A single permittivity is a mean over directions, and the single index and the reflectance follow from the mean electronic permittivity. The principal indices are listed lowest first, and the birefringence is their spread.", "Tensors have x along a and y in the plane of a and b, and a Born tensor is that of the atom at its site's listed position, with a row for each direction of the field. An element's sites are numbered in the structure's order.", "The listed frequencies are harmonic, at Γ and transverse, with each degenerate set given once. Stability away from Γ wasn't calculated.", "The remaining notes are on the crystal's structure and ground state.", "In our tests on oxides, the gap in r²SCAN with a U missed measured ones by 0.5 eV on average, and was about as often too wide as too narrow.", "r²SCAN+U can choose the wrong magnetic order, or give one to a crystal that really has none."], "caution": "The crystal's structure or ground state is in some doubt; see the notes after the results.", "structure": {"cell": {"a": 5.81, "b": 5.868, "c": 8.302}, "sites": [["Ni", "4c", 0.25, 0.25, 0.25], ["Ga", "4e", 0, 0.25, 0.6323], ["Cr", "4a", 0, 0, 0], ["O", "8h", 0, 0.0069, 0.2386], ["O", "8i", 0.2362, 0.25, -0.0003]], "relaxed_in": "r²SCAN+U (U = 2.4 eV on Ni and 1 eV on Cr)", "starting_structure": "a calculated one from the Alexandria database"}, "values": {"static_permittivity": 9.07, "electronic_permittivity": 4.26, "ionic_permittivity": 4.81, "refractive_index": 2.06, "principal_refractive_indices": [2.033, 2.076, 2.083], "birefringence": 0.05, "reflectance_below_the_gap": 0.121, "electronic_polarisability_Å3_per_formula_unit": 8.8, "static_permittivity_tensor": [[9.05, 0, 0], [0, 8.89, 0], [0, 0, 9.26]], "electronic_permittivity_tensor": [[4.13, 0, 0], [0, 4.34, 0], [0, 0, 4.31]], "born_charges_e": [{"site": "Ni", "mean": 1.95, "tensor": [[1.98, 0, 0.29], [0, 1.99, 0], [0.32, 0, 1.88]]}, {"site": "Ga", "mean": 3.17, "tensor": [[3.37, 0, 0], [0, 2.94, 0], [0, 0, 3.21]]}, {"site": "Cr", "mean": 3.09, "tensor": [[2.54, 0, 0], [0, 3.44, 0.02], [0, 0.02, 3.28]]}, {"site": "O1", "mean": -2.02, "tensor": [[-1.6, 0, 0], [0, -2.08, 0.35], [0, 0.25, -2.39]]}, {"site": "O2", "mean": -2.08, "tensor": [[-2.35, 0, 0.3], [0, -2.1, 0], [0.41, 0, -1.79]]}], "infrared_active_frequencies_cm-1": [175, 186, 194, 202, 209, 250, 351, 355, 366, 386, 427, 444, 458, 462, 488, 504, 604, 609, 628, 694], "permittivity_that_each_adds": [0.02, 0.3, 0.19, 0.03, 0.09, 0.01, 0.23, 0.07, 0.2, 0.03, 0.41, 0.25, 0.21, 0.66, 0.93, 0.26, 0.43, 0.26, 0.19, 0.04], "other_optical_frequencies_cm-1": [189, 205, 209, 212, 280, 345, 350, 385, 410, 429, 438, 495, 501, 519, 526, 601, 626, 652, 727], "highest_polar_longitudinal_frequency_cm-1": 751}, "ground_state": {"method": "r²SCAN+U", "program": "dft", "energy_above_hull_meV_per_atom": 5, "magnetic_order": "antiferromagnetic"}, "notes_on_the_results": {"notes": ["Of the 4.81 that the ions add to the mean permittivity, 0.93 comes from the vibration at 488 cm⁻¹ (kinetic energy 60% O and 34% Cr), 0.66 from that at 462 cm⁻¹ (61% O and 37% Cr) and 0.43 from that at 604 cm⁻¹ (84% O and 12% Cr). The lowest vibration that adds 0.1 or more is at 186 cm⁻¹ (53% Ni, 33% Ga and 14% O), and adds 0.30. The polar vibrations' mean frequency, weighted by what each adds and taken over inverse squares, is 366 cm⁻¹.", "The lowest optical vibration's kinetic energy is 72% Ni and 13% Cr, and the highest one's 100% O.", "The structure's symmetry forbids piezoelectricity.", "For comparison, the crystal was relaxed again and calculated wholly in PBEsol, with a U of 2.8 eV on Cr and 6.2 eV on Ni. Its volume there is 0.1% smaller. Its gap on the k-mesh is then 2.26 eV. That gives a mean electronic permittivity of 4.94 and a static one of 9.76, with the lowest vibration at 170 cm⁻¹. That relaxation, and any run in PBEsol with phonons or Berry phases, count in this record's times, but not in its values.", "The remaining notes are on the crystal's structure and ground state.", "The crystal lies 5 meV per atom above another structure of this formula, one from OQMD in space group P4_122."]}, "run_times": {"this_property": ["r²SCAN+U finite-difference Γ-point phonons with their ground state (28 atoms, 72 k-points, spin-polarised): 16 min on 16 vCPUs (Intel Xeon).", "r²SCAN+U single point with Berry-phase polarisation, 26 runs (28 atoms, 100 k-points, spin-polarised): 28 s to 3.0 min each on 16 vCPUs, summing to 35 min.", "HSE06 single point (28 atoms, 3×3×3 k-mesh, spin-polarised): 61 s on 16 vCPUs (Intel Xeon).", "HSE06 DFPT permittivity and Born charges with their ground state (28 atoms, 3×3×3 k-mesh, further k-points of its own for the field's response, spin-polarised): 6.4 min on 32 vCPUs (Intel Xeon).", "PBEsol+U single point (28 atoms, 36 k-points, spin-polarised): 49 s on 4 vCPUs (Intel Xeon).", "PBEsol+U single point (28 atoms, 150 k-points, spin-polarised): 24 s on 16 vCPUs (Intel Xeon).", "PBEsol+U relaxation (28 atoms, 36 k-points, spin-polarised, 5 steps): 24 s on 16 vCPUs (Intel Xeon).", "PBEsol+U single point with band energies, 2 runs (28 atoms, 150 k-points, spin-polarised): 30 s (bands at 15 k-points) and 52 s (bands at 73 k-points) on 16 vCPUs (Intel Xeon).", "PBEsol+U DFPT Γ-point phonons, permittivity and Born charges with their ground state (28 atoms, 72 k-points, further k-points of its own for the field's response, spin-polarised): 6.1 min on 16 vCPUs (Intel Xeon).", "Together these used 20 vCPU-hours."]}}